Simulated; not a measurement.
{"formula": "CuScW2O8", "space_group": "P-1", "property": "Bader charges", "method": {"name": "r²SCAN, with Bader's analysis of the density", "program": "our DFT code", "known_error": "In our tests on over 100 crystals, our DFT code's and VASP's mean charges of an element differed by 0.01 e in the median, and by about 0.3 e at most, in perchlorates, where our DFT code's match a calculation with all the electrons."}, "notes": ["Sites are numbered by element in the order of the structure's list, and are given only where an element's atoms differ by 0.05 e or more.", "A Bader charge is not an oxidation state: in a salt it's usually smaller, and in an alloy it also counts how the atoms share the space.", "Our own script averages the atoms' charges, and gives any maximum of the density on a bond between two like atoms of a non-metal or metalloid to those atoms.", "The values leave out spin–orbit coupling.", "The remaining notes are on the crystal's structure and ground state.", "r²SCAN binds monovalent Cu in oxides too weakly against divalent Cu and the metal, by about 0.1 eV for each Cu atom in our test against measurement. So it makes Cu₂O unstable against CuO and Cu, though the real one is stable.", "r²SCAN puts Cu's and Ag's filled d levels too high, so such a compound's gap is typically 0.8 to 1.5 eV too narrow, and can close."], "structure": {"cell": {"a": 4.983, "b": 5.815, "c": 5.874, "alpha": 69.3, "beta": 65.46, "gamma": 89.54}, "sites": [["Cu", "1a", 0, 0, 0], ["Sc", "1e", 0.5, 0.5, 0], ["W", "2i", 0.2581, 0.8197, 0.4863], ["O", "2i", 0.1678, 0.1767, 0.2967], ["O", "2i", 0.2521, 0.6954, 0.251], ["O", "2i", 0.2784, 0.5617, 0.7531], ["O", "2i", 0.343, 0.0324, 0.7026]], "relaxed_in": "r²SCAN", "starting_structure": "a calculated one from the Alexandria database"}, "values": {"mean_charges_e": {"Cu": 0.86, "Sc": 2.2, "W": 3.07, "O": -1.15}, "charges_of_unlike_sites_e": {"O1": -1.25, "O2": -1.1, "O3": -1.09, "O4": -1.17}, "mean_basin_volumes_Å3": {"Cu": 12.6, "Sc": 8.7, "W": 9.1, "O": 12.9}}, "ground_state": {"method": "r²SCAN", "program": "our DFT code", "energy_above_hull_meV_per_atom": 28, "magnetic_order": "none"}, "notes_on_the_results": {"notes": ["The remaining notes are on the crystal's structure and ground state.", "Another structure of this formula, one from the Materials Project in space group C2/c, lies 26 meV per atom below the crystal."]}, "run_times": {"this_property": ["Our DFT code, r²SCAN single point with Bader charges (12 atoms, 336 k-points): 12 s on 16 vCPUs (AMD EPYC)."]}}